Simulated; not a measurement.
{"formula": "Cs3Bi2I6Cl3", "space_group": "P-3m1", "property": "relaxed structure and ground state", "method": {"name": "revPBE+D3", "program": "dft", "in_general": "The crystal is relaxed with density functional theory in a plane-wave PAW code, using revPBE+D3, with spin. That is revPBE, a GGA functional, with the D3(BJ) correction for dispersion forces. DFT starts from a learned potential's guess (PET-MAD or PET-OMat) where that lies near the starting structure, and from the starting structure too where the guess goes far. A few collinear magnetic orders are tried wherever a moment survives, and the relaxation keeps the starting symmetry unless such an order lowers it. All this is at 0 K, for perfectly ordered crystals, without zero-point energy, spin–orbit coupling or a Hubbard U.", "caveats": ["Spin–orbit coupling, which is left out, may narrow this gap. In our tests on 266 insulators with bismuth, pooled over methods from PBE and r²SCAN to hybrids and G₀W₀, it took 0.45 eV off the gap in the median, and up to 1.7."]}, "values": {"volume_Å3_per_atom": 42.74, "density_g_per_cm3": 4.67, "formation_energy_eV_per_atom": -1.189, "band_gap_eV": 2.08, "least_direct_gap_eV": 2.1, "magnetic_order": "none"}, "structure": {"cell": {"a": 8.302, "c": 10.026}, "sites": [["Cs", "1a", 0, 0, 0], ["Cs", "2d", "1/3", "2/3", 0.3147], ["Bi", "2d", "1/3", "2/3", 0.8357], ["I", "6i", 0.1635, 0.8365, 0.67], ["Cl", "3e", 0.5, 0, 0]], "relaxed_in": "revPBE+D3", "starting_structure": "a calculated one, made by putting other elements into a structure from the Materials Project or the Crystallography Open Database and relaxing it with the learned potential PET-OMat", "before_relaxation": {"space_group": "P-3m1", "cell": {"a": 8.418, "c": 10.367}, "sites": [["Cs", "1a", 0, 0, 0], ["Cs", "2d", "1/3", "2/3", 0.3162], ["Bi", "2d", "1/3", "2/3", 0.8423], ["I", "6i", 0.1659, 0.8341, 0.679], ["Cl", "3e", 0.5, 0, 0]]}}, "notes_on_the_results": {"notes": ["Relaxed Cs₃Bi₂I₆Cl₃: space group P-3m1, 14 atoms in the primitive cell, 42.74 Å³ per atom, 4.67 g/cm³", "Neighbours: Cs1 has 6 I at 4.06 Å and 6 Cl at 4.15 Å [CsI₆Cl₆ cuboctahedron]. Cs2 has 3 Cl at 3.96 Å and 9 I (6 at 4.15 and 3 at 4.32 Å) [CsCl₃I₉ cuboctahedron]. Bi has 3 Cl at 2.91 Å and 3 I at 2.95 Å. I has 1 Bi at 2.95 Å and 4 Cs (1 at 4.06, 2 at 4.15 and 1 at 4.32 Å). Cl has 2 Bi at 2.91 Å (180° apart) and 4 Cs (2 at 3.96 and 2 at 4.15 Å).", "Formation energy: −1.189 eV per atom, from bcc Cs (space group Im-3m), rhombohedral Bi (space group R-3m), solid I₂ (space group Cmce) and Cl₂ molecules.", "Magnetism: no moments survive from a start with parallel spins.", "Band gap (revPBE+D3): 2.08 eV, indirect, from a point near k = (0.08, 0.1, 0.01) to Γ. At their nearest, the two edges' k-points lie 0.14 Å⁻¹ apart. The least direct gap is 2.10 eV, at Γ. Spin–orbit coupling, which is left out, may narrow this gap. In our tests on 266 insulators with bismuth, pooled over methods from PBE and r²SCAN to hybrids and G₀W₀, it took 0.45 eV off the gap in the median, and up to 1.7. Here k is in the reciprocal axes of the conventional cell."]}, "run_times": {"this_calculation": ["The learned potential PET-MAD, first guess at the structure, which DFT may not use (14 atoms): 13 s on 4 vCPUs (Intel Xeon).", "revPBE+D3 single point (14 atoms, 18 k-points, spin-polarised): 18 s on 4 vCPUs (AMD EPYC).", "revPBE+D3 relaxation (14 atoms, 18 k-points, 6 steps): 17 s on 4 vCPUs (AMD EPYC).", "revPBE+D3 relaxation (14 atoms, 100 k-points, 2 steps): 8 s on 16 vCPUs (AMD EPYC).", "revPBE+D3 single point with band energies, 3 runs (14 atoms, 18 k-points): from 12 s (bands at 21 k-points) to 21 s (bands at 35 k-points) on 4 vCPUs (AMD EPYC), summing to 46 s.", "s-dftd3, D3 dispersion energies at several volumes (14 atoms): 1 s on 4 vCPUs (AMD EPYC).", "Together these used 8.5 vCPU-minutes."]}}